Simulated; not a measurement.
{"formula": "Mg2ZrPd3", "space_group": "P4/mmm", "property": "magnetic ground state among collinear orders", "method": {"name": "r²SCAN", "program": "dft", "known_error": "On metals with no moment on V to Ni or in an f shell in our tests, it told rightly whether a magnet has a net moment or is an antiferromagnet in 4 of 7, gave moments to 7 of 18 that have no magnetic order, and made weak magnets' moments several times too large. Its competing phases and elements may have used any of our builds. Put on one zero, their energies agreed within 0.13 meV per atom in nine of ten, but about one magnetic run in fifty ended in another state."}, "notes": ["The moments are spins alone, and a site's is that within a sphere whose radius is about 0.4 of its atom's shortest bond."], "caution": "Some of these results are doubtful; see the notes after them.", "structure": {"cell": {"a": 3.077, "c": 10.496}, "sites": [["Mg", "2g", 0, 0, 0.3422], ["Zr", "1a", 0, 0, 0], ["Pd", "1d", 0.5, 0.5, 0.5], ["Pd", "2h", 0.5, 0.5, 0.1823]], "relaxed_in": "r²SCAN", "starting_structure": "a calculated one from the Alexandria database"}, "values": {"magnetic_order": "antiferromagnetic", "kind_of_order_is_decided_in_this_method": false, "net_moment_μB_per_formula_unit": 0.0, "site_moments_μB": {"Zr": [0.25, -0.25]}, "list_of_orders": [{"order": "parallel spins", "energy_meV_per_magnetic_atom": 0}, {"order": "the ground state's order (spins opposed in all of the Zr–Zr pairs at 10.44 Å)", "energy_meV_per_magnetic_atom": 0.2}, {"order": "no moments", "energy_meV_per_magnetic_atom": 2.3}]}, "ground_state": {"method": "r²SCAN", "program": "dft", "energy_above_hull_meV_per_atom": 21}, "notes_on_the_results": {"notes": ["By their coarse meshes of k-points, the list's energies can be several meV off.", "The magnetic order is undecided, since the lowest states are too close to rank with confidence. One of them has a net moment of 0.3 μB per formula unit, and the values are for another. Spins are parallel out to 9.73 Å, and opposed in all of the Zr–Zr pairs at 10.50 Å and in all at 10.94 Å. The spins form alternating (001) layers, 10.5 Å apart. DFT often gives a metal weak moments that the real one lacks, so this one's may not be real.", "This is the lowest state found from eight collinear starts. The list's distances and energies, per Zr, are from rougher runs with fewer k-points, on the structure relaxed from parallel spins. With the two compared states relaxed and with the full k-points, this state lies 0.8 meV per Zr below parallel spins."]}}